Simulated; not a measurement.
{"formula": "BaIn2Ge2", "space_group": "I4/mmm", "property": "band gap", "method": {"name": "HSE06, without phonons or spin–orbit coupling", "program": "dft", "known_error": "In our tests HSE06 closed several narrow gaps, of up to 0.3 eV, and an optical one of 0.75 eV. A zero can also be false where the real crystal has a lower symmetry."}, "caution": "The crystal's structure or ground state is in some doubt; see the notes after the results.", "values": {"band_gap_eV": 0.0, "band_gap_with_spin_orbit_eV": null}, "structure": {"cell": {"a": 5.039, "c": 10.684}, "sites": [["Ba", "2a", 0, 0, 0], ["In", "4e", 0, 0, 0.3666], ["Ge", "4d", 0, 0.5, 0.25]], "relaxed_in": "r²SCAN", "starting_structure": "a calculated one from the Open Quantum Materials Database"}, "ground_state": {"method": "r²SCAN", "program": "dft", "energy_above_hull_meV_per_atom": 44, "band_gap_eV": 0.0, "magnetic_order": "none"}, "notes_on_the_results": {"notes": ["HSE06 with spin–orbit coupling wasn't run, since so plain a metal would have no gap with it either.", "The remaining notes are on the crystal's structure and ground state.", "Another structure of this formula, one from Alexandria in space group P-3m1, lies 44 meV per atom below the crystal."]}, "run_times": {"this_property": ["HSE06 single point with band energies (5 atoms, 147 k-points, bands at 5 k-points): 14 s on 16 vCPUs (Intel Xeon)."]}}